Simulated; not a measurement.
{"formula": "Er5Si3C", "space_group": "P6_3/mcm", "property": "plasma frequency and Fermi velocity", "method": {"name": "r²SCAN", "program": "Our DFT code and BoltzTraP2 26.3.1", "known_error": "In our tests on 28 metals, its plasma frequencies missed the measured ones by 13% in the median and were mostly too high, most of all in the magnets Fe and FeSn, at 1.7 and 2.6 times the measured."}, "notes": ["BoltzTraP2 interpolated the bands from 780 irreducible k-points. The sums over the Fermi surface are at 300 K, without spin–orbit coupling. The plasma frequency is Drude's, unscreened. All electrons are taken to have one mean free path λ, which isn't calculated. Correlations that make electrons heavier are left out.", "The remaining notes are on the crystal's structure and ground state.", "Er is calculated as trivalent, with its 4f electrons held in the core, so their moment and levels are left out. Its PAW file is pslibrary's, regenerated with an added f projector that was set by agreement with VASP."], "values": {"plasma_frequency_eV": 2.05, "rms_fermi_velocity_1e5_m_per_s": 2.22, "resistivity_times_mean_free_path_1e-16_ohm_m2": 28.8, "lowest_plasma_frequency_eV": 1.3, "highest_plasma_frequency_eV": 3.04, "resistivity_times_mean_free_path_along_best_axis_1e-16_ohm_m2": 14.8, "resistivity_times_mean_free_path_along_worst_axis_1e-16_ohm_m2": 54.4}, "structure": {"cell": {"a": 8.328, "c": 6.358}, "sites": [["Er", "4d", "1/3", "2/3", 0], ["Er", "6g", 0.2214, 0, 0.25], ["Si", "6g", 0.5892, 0, 0.25], ["C", "2b", 0, 0, 0]], "relaxed_in": "r²SCAN", "starting_structure": "a calculated one from the Materials Project"}, "ground_state": {"method": "r²SCAN", "program": "our DFT code", "energy_above_hull_meV_per_atom": 37, "magnetic_order_without_4f_moments": "none"}, "notes_on_the_results": {"notes": ["The plasma frequency is 1.30 eV in the ab plane and 3.04 along c, with a root mean square of 2.05. On their own k-mesh, these sums have 0.70 states per eV and atom at the Fermi level.", "The resistivity times λ is 54.4 × 10⁻¹⁶ Ω m² in the ab plane and 14.8 along c, with a harmonic mean of 28.8."]}, "run_times": {"this_property": ["Our DFT code, r²SCAN single point with band energies, 9 runs (18 atoms, 150 k-points): from 12 s (bands at 60 k-points) to 61 s (bands at 780 k-points) on 16 vCPUs (AMD EPYC), summing to 4.0 min.", "BoltzTraP2, band interpolation and Boltzmann transport, 5 runs (18 atoms): from 2 s (9 bands, 35 irreducible k-points) to 9 s (9 bands, 780 irreducible k-points) on 4 vCPUs (Intel Xeon), summing to 19 s.", "Together these used 65 vCPU-minutes."]}}